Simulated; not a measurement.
{"formula": "Y2O3", "space_group": "C2/m", "property": "doping limits", "method": {"name": "r²SCAN supercells of the charged native defects, at one k-point, corrected for their size, and set against HSE06's band edges", "program": "VASP 6.6.1, with our DFT code for the band edges and the permittivity, and pydefect 0.10.1 for the correction", "known_error": "Where two crystals' limits differed by 0.75 eV or more, the one with the lower value had reached the higher measured carrier density in 26 of 26 p-type pairs, mostly against three oxides, and 36 of 47 n-type ones, and in wide gaps the limits can be too hopeful by 0.7 eV or more."}, "notes": ["A limit is the Fermi level at which the first of these native defects costs nothing, and says nothing of whether a dopant dissolves or is shallow.", "The remaining notes are on the crystal's structure and ground state.", "A real form can lie above another if it is made at high pressure or temperature. DFT can also misrank two forms, as r²SCAN puts rutile above anatase, and hcp Co above bcc.", "The gap in r²SCAN is typically 20 to 30% too narrow, by our tests."], "caution": "The crystal's structure or ground state is in some doubt; see the notes after the results.", "structure": {"cell": {"a": 13.947, "b": 3.489, "c": 8.613, "beta": 100.2}, "sites": [["Y", "4i", 0.1353, 0, 0.4875], ["Y", "4i", 0.1906, 0, 0.137], ["Y", "4i", 0.4671, 0, 0.1866], ["O", "2a", 0, 0, 0], ["O", "4i", 0.0291, 0, 0.6569], ["O", "4i", 0.2934, 0, 0.3767], ["O", "4i", 0.3254, 0, 0.0302], ["O", "4i", 0.3724, 0, 0.7177]], "relaxed_in": "r²SCAN", "starting_structure": "a calculated one from the Materials Project"}, "values": {"host_band_gap_eV": 5.61, "p_type_limit_above_valence_band_eV": 1.07, "n_type_limit_below_conduction_band_eV": null, "growth_for_these_limits": "the best for each doping"}, "ground_state": {"method": "r²SCAN", "program": "our DFT code", "energy_above_hull_meV_per_atom": 34, "magnetic_order": "none"}, "notes_on_the_results": {"notes": ["The limits are from vacancies of Y and O; interstitial Y and O; the antisites O on Y and Y on O. Of the sites of O, only three were calculated. Net charges are in brackets, with any spin. With its electrons paired, each is taken at its usual charges, or, if it has none, at growing charges of both signs, up to one that is too great for it, and beyond 4 only as far as its ions' full charges lead. Unpaired electrons are tried where one of those states has a level for them. A listed state needn't be the defect's stable one anywhere in the gap, and at a high charge may include carriers that the host traps beside it. The supercell has 75 atoms, and its images lie 10.2 Å apart. There, at one mean-value k-point, away from Γ, VASP relaxed 84 defect structures with PBEsol, and then, with r²SCAN, each defect's best at each charge that it held. A relaxation stops, often at its first step in the second functional, once it is predicted to gain under 4 meV more in the first or 8 meV in the second, and that gain is counted. One that runs out of steps may have up to 50 meV left. The size correction (after Kumagai and Oba) uses a static permittivity of 17 to 26 by axis.", "Aligned by the mean electrostatic potential, HSE06's valence-band top lies 0.74 eV below r²SCAN's, and its conduction-band bottom 0.27 eV above r²SCAN's, whose gap is 4.59 eV with the supercell's settings. The chemical potentials are bounded by the crystal's competing phases, calculated in our DFT code with r²SCAN at 0 K, and by O₂ at 1000 K and 1 bar, with free energies from CODATA and the NIST-JANAF tables. Any lower form of its own formula is ignored.", "p-type limit: 1.07 eV, counted from the valence-band top into the gap. With the Fermi level there, the O vacancy (2+) costs nothing. This is in the growth that favours p-type doping most, with chemical potentials, counted from the elements at 0 K, of −7.94 eV for Y and −1.10 eV for O, in equilibrium with O₂ gas at 1000 K and 1 bar.", "In that growth, with the Fermi level at the valence-band top, the formation energies, in the order in which the donors would pin it, are −2.15 eV for the O vacancy (2+), −0.98 eV for interstitial Y (3+), −1.63 eV for Y on O (5+), 1.16 eV for Y on O (4+, spin 1/2), 4.62 eV for Y on O (3+), 1.55 eV for the O vacancy (+, spin 1/2), 3.52 eV for interstitial Y (2+, spin 1/2), 4.19 eV for O on Y (2+, spin 1/2), 9.10 eV for Y on O (2+, spin 1/2), 5.07 eV for O on Y (+, spin 1) and 14.00 eV for Y on O (+, spin 1). Around the O vacancy (2+), its 4 nearest Y (at first 2.20 to 2.41 Å away) move about 0.15 Å outwards, and its nearest O (at first 2.68 Å away) moves about 0.35 Å inwards.", "n-type limit: not settled, since the atoms didn't settle around one form of O on Y (5−), which might pin first. The structures that did settle put it at −0.28 eV or more, counted from the conduction-band bottom into the gap. Only with the Fermi level at that value would the Y vacancy (3−) cost nothing. This is with chemical potentials, counted from the elements at 0 K, of 0.00 eV for Y and −6.40 eV for O, in equilibrium with elemental Y.", "In that growth, with the Fermi level at the conduction-band bottom, the formation energies, in the order in which the acceptors would pin it, are 0.84 eV for the Y vacancy (3−), 0.62 eV for interstitial O (2−), 3.64 eV for O on Y (5−), 6.30 eV for O on Y (4−, spin 1/2), 5.51 eV for Y on O (3−), 5.18 eV for Y on O (2−, spin 1/2), 7.92 eV for O on Y (3−), 5.81 eV for the Y vacancy (2−, spin 1/2), 3.88 eV for interstitial O (−, spin 1/2), 5.37 eV for Y on O (−, spin 1), 11.75 eV for O on Y (2−, spin 1/2) and 15.22 eV for O on Y (−). Where a defect costs more at a greater charge, by these energies it never takes that charge with the Fermi level in the gap. Around the Y vacancy (3−), its 7 nearest O (at first 2.23 to 2.71 Å away) move about 0.25 Å outwards.", "HSE06 often falls short in a gap this wide. DD-RSH-CAM, a hybrid whose exact exchange follows the crystal's screening in r²SCAN, puts the band edges 6.9 eV apart, by our DFT code and without spin–orbit coupling. In oxides that is often 0.5 eV or more too wide. With its edges in place of HSE06's, the same defects would give a p-type limit of 1.95 eV. In our tests on four oxides and nitrides, published n-type limits lay within about 0.2 eV of DD-RSH-CAM's, and three p-type ones between the two hybrids'.", "O on Y (3+) is left out, since it doesn't hold that charge here, and takes electrons from the valence band or from distant atoms. Whether a defect holds a charge was tested only in PBEsol or r²SCAN, so a state that is left out might be held with the Fermi level between r²SCAN's band edge and HSE06's. One of the runs for each of O on Y (+, spin 1), O on Y (3−) and O on Y (5−) gave no usable energy, so a cheaper form may have been missed. A hole or an electron in a wide orbital that is made of a band's own states is taken to move with that band's edge from r²SCAN to HSE06. The formation energies above include that change, which is 0.74 eV for the Y vacancy (2−, spin 1/2).", "The remaining notes are on the crystal's structure and ground state.", "The crystal lies 34 meV per atom above another structure of this formula, a measured one (COD 1513300) in space group Ia-3."]}, "run_times": {"this_property": ["Our DFT code, r²SCAN single point (15 atoms, 60 k-points): 8 s on 4 vCPUs (AMD EPYC).", "Our DFT code, HSE06 single point with band energies (15 atoms, 36 k-points, bands at 3 k-points): 51 s on 16 vCPUs (AMD EPYC).", "Our DFT code, r²SCAN single point with band energies (15 atoms, 108 k-points, bands at 4 k-points): 9 s on 4 vCPUs (AMD EPYC).", "Our DFT code, r²SCAN DFPT Γ-point phonons, permittivity and Born charges with their ground state (15 atoms, 60 k-points, further k-points of its own for the field's response): 31 s on 16 vCPUs (Intel Xeon).", "pydefect, finite-size charge corrections, 110 runs: 2 to 4 s each on 4 vCPUs, summing to 4.0 min.", "Our DFT code, r²SCAN DFPT permittivity and Born charges with their ground state (15 atoms, 60 k-points, further k-points of its own for the field's response): 17 s on 4 vCPUs (AMD EPYC).", "Our DFT code, RPA@r²SCAN dielectric matrix at one q-point with its ground state (15 atoms, 3 k-points, 860 empty bands, 150 eV screening cutoff): 9 s on 16 vCPUs (AMD EPYC).", "Our DFT code, DD-RSH-CAM single point (15 atoms, 36 k-points): 32 s on 16 vCPUs (AMD EPYC).", "Our DFT code, DD-RSH-CAM's screened stand-in single point with band energies (15 atoms, 36 k-points, bands at 3 k-points): 73 s on 16 vCPUs (AMD EPYC).", "Its runs, timed or not, include those on the perfect crystal, and any on an element, but not those behind its hull of competing phases."]}}